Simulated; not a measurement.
{"formula": "BaGaN", "space_group": "C2/m", "property": "surface energy and work function", "of": {"face": "(2 0 -1)", "termination": "Ba, with Ga at 0.70 Å beneath it as cut"}, "method": {"name": "r²SCAN on a slab", "program": "dft", "known_error": "In our r²SCAN tests on four faces of Fe and Ni, work functions were 0.25 to 1.0 eV too low, and Fe's mean surface energy matched measurement; other magnets' are untested."}, "notes": ["Those differ slightly, which adds to the error of any difference between the runs, and can by itself fail a check.", "The slab was started in the crystal's magnetic order, and no other was tried at the face.", "The surface stress is rough: in our test on one face of a metal, it went from 0.8 to 1.9 N/m with the mesh and the thickness.", "The cut breaks 15.9 Ba–Ga (3.60 to 3.65 Å), 5.3 Ba–N (2.67 Å) and 2.6 Ga–Ga (2.53 Å) bonds per nm², for the two new faces together.", "The slab is bare and stoichiometric. A learned potential (PET-OMat) chose its cut and starting positions, from which r²SCAN relaxed it. A reconstruction may have been missed, and no other thickness was tried."], "caution": "The crystal's structure or ground state is in some doubt; see the notes after the results.", "structure": {"cell": {"a": 7.66, "b": 4.307, "c": 8.79, "beta": 102.98}, "sites": [["Ba", "4i", 0.0803, 0, 0.3043], ["Ga", "4i", 0.3347, 0, 0.9997], ["N", "4i", 0.4205, 0, 0.4646]], "relaxed_in": "r²SCAN", "starting_structure": "a calculated one from the Alexandria database", "slab": {"atoms": 36, "thickness_A": 11.2, "surface_cell": {"a": 4.31, "b": 17.53, "gamma": 90.0}}}, "values": {"surface_energy_J_per_m2": 0.88, "work_function_eV": 2.17, "tensile_surface_stress_averaged_over_directions_N_per_m": 0.1, "outer_atoms_move_out_from_slab_middle_A": {"Ba": -0.08}}, "ground_state": {"method": "r²SCAN", "program": "dft", "energy_above_hull_meV_per_atom": 53, "magnetic_order": "antiferromagnetic"}, "notes_on_the_results": {"notes": ["Another cut of this face gives 0.89 J/m², as the mean of its two sides.", "The remaining notes are on the crystal's structure and ground state.", "Learned potentials relaxed some other structures of this formula and put them higher, and DFT didn't calculate them, so one may still be lower.", "Only some starts reach its moments, and DFT often gives such a metal moments that the real one lacks, so this one's may not be real."]}, "run_times": {"this_property": ["The learned potential PET-OMat, first guess at the structure, which DFT may not use (12 atoms): 9 s on 4 vCPUs (AMD EPYC).", "The learned potential PET-OMat, screening and relaxations of candidate slabs, 3 runs (at most 96 atoms): from 62 s (1 face) to 6.1 min (14 faces) on 16 vCPUs (Intel Xeon), summing to 8.6 min.", "r²SCAN relaxation in a fixed cell, 2 runs (spin-polarised, cell with vacuum): 2.5 min (24 atoms, 45 k-points, 7 steps) and 3.0 min (48 atoms, 20 k-points, 5 steps) on 16 vCPUs (AMD EPYC).", "r²SCAN single point, 2 runs (spin-polarised): 52 s (12 atoms, 770 k-points) and 2.6 min (48 atoms, 35 k-points, cell with vacuum) on 16 vCPUs (AMD EPYC).", "r²SCAN single point (24 atoms, 104 k-points, spin-polarised, cell with vacuum): 13 s on one H100 GPU.", "r²SCAN single point (12 atoms, 832 k-points, spin-polarised): 69 s on 4 vCPUs (AMD EPYC 9R45).", "r²SCAN relaxation in a fixed cell, with its SCF unconverged (48 atoms, 25 k-points, spin-polarised, cell with vacuum): 42 min on 16 vCPUs (Intel Xeon).", "r²SCAN relaxation in a fixed cell (48 atoms, 25 k-points, spin-polarised, cell with vacuum, 8 steps): 4.8 h on 32 vCPUs (Intel Xeon).", "r²SCAN single point, with its SCF unconverged (48 atoms, 56 k-points, spin-polarised, cell with vacuum): 3.1 h on 16 vCPUs (Intel Xeon).", "r²SCAN single point (48 atoms, 56 k-points, spin-polarised, cell with vacuum): 2.5 h on 32 vCPUs (Intel Xeon).", "r²SCAN single point, 5 runs (spin-polarised): from 49 s (12 atoms, 936 k-points) to 5.2 min (36 atoms, 52 k-points, cell with vacuum) on 16 vCPUs, summing to 13 min.", "r²SCAN relaxation in a fixed cell, 3 runs (36 atoms, 27 k-points, spin-polarised, cell with vacuum): from 1.7 min (6 steps) to 7.3 min (9 steps) on 16 vCPUs, summing to 12 min.", "Together these used 306 vCPU-hours and 13 s of an H100.", "These runs were for 6 cuts of its faces together."]}}